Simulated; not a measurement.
{"material": "amorphous Ta₀.₆Si₀.₄O₂.₃ on In₂AsP", "family": "amorphous insulators on silicon, germanium and other cubic channels", "design": {"channel": "In2AsP", "host": "Ta", "guest": "Si", "share": 0.4, "nitrogen": 0}, "what": "one periodic stack of amorphous Ta₀.₆Si₀.₄O₂.₃ and In₂AsP(001), with two interfaces", "formula": "In48Ta28As20O120P20Si19", "method": "A stack is periodic, with two abrupt interfaces on In₂AsP(001), and has no native oxide, interlayer, hydrogen or fixed charge. Both of the channel's faces end in In. The insulator has just enough extra anions to take the electrons of the faces' cut bonds. The channel is an unstrained, ordered cell of eight atoms, and not a random alloy. The insulator was melted and quenched between the faces by the learned potential PET-MAD, with every mass set to 25 u, under restraints that keep the channel whole, its back bonds free of anions, the anions apart and the film unpolarised. Then r²SCAN relaxed it for up to about eight steps at one k-point, with the channel's inner planes held, and lined up the two sides by the potentials at their atoms. The insulator's edges are medians over 6 cells of the glass alone, which PET-MAD quenched and r²SCAN relaxed. They are from PBE0 with 1/ε∞ of exact exchange, in one snapshot of PET-MAD's zero-point and 300 K vibrations. The channel's edges are HSE06's at r²SCAN's lattice, with the valence edge raised as spin–orbit coupling raises r²SCAN's. The code is our DFT code, but for the channel's lattice and spin–orbit shift and the glass's ε∞, which are VASP's.", "check_against_measurements": {"summary": "This method failed its check, against internal photoemission from one group on 12 channels and photoemission from seven groups on silicon. Between channels, a change in the insulator's conduction edge over the channel's valence edge was 0.68 eV off (root mean square), where 0.5 was allowed and predicting no change gives 0.70. A change of insulator was 0.69 eV off for electrons, against 0.64, and 0.87 for holes, against 0.92. Without silica, both were about twice as far off as predicting no change. Against internal photoemission, the conduction edges of insulators other than silica lay 0.5 eV too low on silicon, on average, and 0.5 eV too high on germanium. Barriers for holes were 0.7 eV too high on average, and Al₂O₃'s and HfO₂'s on silicon 0.9 to 2.3 eV too high. Nine of the alloy channels weren't compared, SiGe among them. The channel's gap, which the barrier for electrons subtracts, is unchecked, as are the density, the permittivity and the bonds.", "properties": {}}, "caveats": ["The potential feels no long-range field, and it sets where the ions near the interface end up, and so the interface's dipole. Melting eight pairs again in r²SCAN moved their mean barriers by up to 0.7 eV, and the standard errors leave that out.", "A stack has a gap if r²SCAN gives it over 0.3 eV at its one k-point. The others are averaged in, and the mean is unsound if they are the majority.", "By our own rule, a cell is partly crystallised if its cations' strongest Bragg peak is over half a perfect crystal's. Glassy ones have 0.15 to 0.4 of it, and some lie between.", "The hybrid's gaps of these glasses can miss those of real films by about 2 eV either way. Silica's is 9.9 eV against a measured 8.9 (Afanas'ev and Stesmans, 2000)."], "this_stack": {"electron_barrier_ev": 2.282, "hole_barrier_ev": 3.352, "r2scan_gap_at_one_k_point_ev": 1.196}, "mean_of_all_stacks": {"electron_barrier_ev": 2.544, "hole_barrier_ev": 3.091, "percent_with_a_gap": 100.0}, "partly_crystallised": false, "strongest_bragg_peak_of_the_cations": 0.279, "mean_atom_of_the_channel_faces": {"bonds_to_insulator_anions": 2.625, "bonds_to_insulator_cations": 0.125, "bonds_along_the_face": 0.0, "share_with_under_four_bonds": 0.0}, "largest_force_left_ev_angstrom": 0.068, "quench_ps": 13.8, "structure_from_learned_potential": {"lattice_angstrom": [[12.012, 0.0, 0.0], [0.0, 12.012, 0.0], [0.0, 0.0, 35.199]], "sites_fractional": [["In", 0.0461, 0.06, 0.4312], ["In", 0.2841, 0.2772, 0.4141], ["In", 0.0093, 0.5002, 0.4082], ["In", 0.2334, 0.7612, 0.4199], ["In", 0.5058, 0.9879, 0.4276], ["In", 0.717, 0.2356, 0.4472], ["In", 0.5234, 0.5185, 0.4321], ["In", 0.7537, 0.7674, 0.4335], ["P", 0.1437, 0.377, 0.3734], ["As", 0.3974, 0.1234, 0.3804], ["P", 0.1171, 0.8938, 0.3821], ["As", 0.3814, 0.6297, 0.387], ["P", 0.6334, 0.3743, 0.3921], ["As", 0.8722, 0.1411, 0.3933], ["P", 0.6369, 0.8774, 0.3853], ["As", 0.8662, 0.6367, 0.3823], ["In", 0.0006, 0.2467, 0.3418], ["In", 0.2511, 0.005, 0.3409], ["In", 0.0055, 0.7555, 0.3412], ["In", 0.2619, 0.5142, 0.3383], ["In", 0.5183, 0.26, 0.3416], ["In", 0.7571, 0.0085, 0.3442], ["In", 0.5101, 0.7539, 0.3428], ["In", 0.745, 0.4993, 0.3428], ["P", 0.125, 0.125, 0.2986], ["As", 0.375, 0.375, 0.2986], ["P", 0.125, 0.625, 0.2986], ["As", 0.375, 0.875, 0.2986], ["P", 0.625, 0.125, 0.2986], ["As", 0.875, 0.375, 0.2986], ["P", 0.625, 0.625, 0.2986], ["As", 0.875, 0.875, 0.2986], ["In", 0.004, 0.0, 0.2559], ["In", 0.246, 0.25, 0.2559], ["In", 0.004, 0.5, 0.2559], ["In", 0.246, 0.75, 0.2559], ["In", 0.504, 0.0, 0.2559], ["In", 0.746, 0.25, 0.2559], ["In", 0.504, 0.5, 0.2559], ["In", 0.746, 0.75, 0.2559], ["P", 0.125, 0.375, 0.2133], ["As", 0.375, 0.125, 0.2133], ["P", 0.125, 0.875, 0.2133], ["As", 0.375, 0.625, 0.2133], ["P", 0.625, 0.375, 0.2133], ["As", 0.875, 0.125, 0.2133], ["P", 0.625, 0.875, 0.2133], ["As", 0.875, 0.625, 0.2133], ["In", 0.004, 0.25, 0.1706], ["In", 0.246, 0.0, 0.1706], ["In", 0.004, 0.75, 0.1706], ["In", 0.246, 0.5, 0.1706], ["In", 0.504, 0.25, 0.1706], ["In", 0.746, 0.0, 0.1706], ["In", 0.504, 0.75, 0.1706], ["In", 0.746, 0.5, 0.1706], ["P", 0.125, 0.125, 0.128], ["As", 0.375, 0.375, 0.128], ["P", 0.125, 0.625, 0.128], ["As", 0.375, 0.875, 0.128], ["P", 0.625, 0.125, 0.128], ["As", 0.875, 0.375, 0.128], ["P", 0.625, 0.625, 0.128], ["As", 0.875, 0.875, 0.128], ["In", 0.0069, 0.9942, 0.0852], ["In", 0.2467, 0.2507, 0.0858], ["In", 0.9929, 0.5141, 0.0862], ["In", 0.2334, 0.7612, 0.0876], ["In", 0.498, 0.0128, 0.0851], ["In", 0.7403, 0.25, 0.0868], ["In", 0.5044, 0.4965, 0.088], ["In", 0.7481, 0.7542, 0.0856], ["P", 0.1231, 0.3914, 0.0472], ["As", 0.3809, 0.1461, 0.0405], ["P", 0.1099, 0.8616, 0.041], ["As", 0.3617, 0.6207, 0.0507], ["P", 0.6258, 0.3801, 0.044], ["As", 0.8585, 0.1132, 0.0467], ["P", 0.6387, 0.8976, 0.0482], ["As", 0.881, 0.6443, 0.0392], ["In", 0.9986, 0.2511, 0.0186], ["In", 0.2526, 0.9913, 0.0125], ["In", 0.9586, 0.7569, 0.9754], ["In", 0.2034, 0.5499, 0.0071], ["In", 0.4855, 0.3144, 0.9963], ["In", 0.7769, 0.982, 0.9916], ["In", 0.5081, 0.7538, 0.0254], ["In", 0.7333, 0.521, 0.0057], ["Ta", 0.5414, 0.1071, 0.5122], ["O", 0.0146, 0.1808, 0.614], ["Ta", 0.1219, 0.517, 0.9229], ["O", 0.3412, 0.3589, 0.8336], ["O", 0.4197, 0.4179, 0.6233], ["O", 0.5148, 0.9104, 0.7455], ["O", 0.2951, 0.1898, 0.7695], ["O", 0.9321, 0.5904, 0.7582], ["Ta", 0.2284, 0.152, 0.4957], ["Ta", 0.9828, 0.313, 0.4906], ["O", 0.7175, 0.7754, 0.6176], ["Si", 0.0175, 0.5971, 0.8443], ["Ta", 0.2862, 0.6935, 0.7047], ["Ta", 0.4382, 0.8262, 0.78], ["Ta", 0.2196, 0.9468, 0.6544], ["O", 0.0388, 0.7175, 0.5196], ["O", 0.5719, 0.1428, 0.8947], ["Ta", 0.6474, 0.0083, 0.7432], ["Ta", 0.0792, 0.5467, 0.7707], ["Ta", 0.532, 0.3249, 0.6049], ["O", 0.8689, 0.1271, 0.5658], ["O", 0.7159, 0.618, 0.5415], ["O", 0.4059, 0.4062, 0.9027], ["O", 0.2673, 0.496, 0.9539], ["O", 0.026, 0.4839, 0.5], ["O", 0.784, 0.5319, 0.6157], ["O", 0.8739, 0.0242, 0.6437], ["O", 0.4083, 0.6214, 0.9135], ["Si", 0.3139, 0.7163, 0.9022], ["O", 0.7786, 0.1184, 0.8767], ["O", 0.1289, 0.6119, 0.8182], ["O", 0.2359, 0.7518, 0.4818], ["Ta", 0.9814, 0.8602, 0.5003], ["Ta", 0.4365, 0.1451, 0.6799], ["O", 0.1068, 0.6214, 0.439], ["O", 0.4746, 0.4718, 0.971], ["O", 0.2143, 0.127, 0.4419], ["O", 0.3715, 0.6585, 0.6045], ["O", 0.3653, 0.4132, 0.7583], ["O", 0.6902, 0.8139, 0.4911], ["O", 0.5686, 0.5979, 0.6289], ["Si", 0.6635, 0.7471, 0.9578], ["O", 0.1965, 0.655, 0.9039], ["O", 0.3794, 0.0046, 0.8759], ["O", 0.4288, 0.0084, 0.9484], ["Ta", 0.4232, 0.5695, 0.6476], ["O", 0.1274, 0.3999, 0.769], ["O", 0.0031, 0.2993, 0.5468], ["O", 0.2508, 0.5338, 0.5022], ["Ta", 0.1015, 0.1221, 0.8525], ["O", 0.4723, 0.4847, 0.6953], ["O", 0.083, 0.615, 0.9703], ["O", 0.9584, 0.1859, 0.6853], ["Si", 0.7875, 0.4025, 0.6267], ["Ta", 0.8213, 0.5711, 0.8002], ["Ta", 0.4261, 0.1252, 0.9116], ["O", 0.5726, 0.3432, 0.7463], ["O", 0.5359, 0.0097, 0.5596], ["Ta", 0.2639, 0.3212, 0.7875], ["O", 0.6656, 0.1416, 0.7689], ["O", 0.8444, 0.3765, 0.6684], ["Ta", 0.3602, 0.8465, 0.493], ["Ta", 0.2035, 0.9752, 0.5581], ["O", 0.7712, 0.5758, 0.8534], ["O", 0.4377, 0.2234, 0.9518], ["O", 0.4815, 0.9689, 0.4917], ["O", 0.3602, 0.7154, 0.7569], ["O", 0.5545, 0.7842, 0.8127], ["O", 0.5905, 0.4405, 0.5694], ["O", 0.1697, 0.6226, 0.7384], ["Ta", 0.6821, 0.6453, 0.5951], ["Ta", 0.8117, 0.7101, 0.8805], ["Ta", 0.88, 0.3294, 0.934], ["O", 0.9537, 0.1316, 0.8353], ["O", 0.984, 0.3627, 0.4403], ["O", 0.344, 0.9203, 0.8064], ["Ta", 0.6051, 0.9022, 0.591], ["O", 0.9337, 0.7017, 0.8388], ["Ta", 0.7094, 0.299, 0.7691], ["Si", 0.7979, 0.0372, 0.5425], ["Si", 0.938, 0.2343, 0.5791], ["O", 0.7411, 0.8251, 0.852], ["O", 0.3797, 0.3876, 0.5288], ["O", 0.0789, 0.9378, 0.4716], ["O", 0.1726, 0.1258, 0.5461], ["O", 0.5245, 0.2404, 0.5593], ["O", 0.1104, 0.1279, 0.0003], ["O", 0.7446, 0.1736, 0.6729], ["O", 0.3722, 0.8699, 0.4397], ["Ta", 0.6175, 0.6906, 0.506], ["O", 0.5929, 0.2791, 0.492], ["O", 0.5517, 0.8252, 0.9556], ["Si", 0.6899, 0.8103, 0.8096], ["O", 0.3354, 0.8098, 0.9344], ["Si", 0.8479, 0.2069, 0.8513], ["O", 0.5448, 0.5195, 0.4944], ["O", 0.7355, 0.455, 0.7828], ["O", 0.0809, 0.0141, 0.6619], ["O", 0.771, 0.8121, 0.9754], ["O", 0.6978, 0.102, 0.522], ["O", 0.3636, 0.3974, 0.4522], ["O", 0.1947, 0.4131, 0.8891], ["Si", 0.3032, 0.9246, 0.851], ["O", 0.0745, 0.1297, 0.9045], ["O", 0.2656, 0.9827, 0.5067], ["O", 0.2656, 0.5793, 0.6697], ["O", 0.0694, 0.9108, 0.5537], ["O", 0.429, 0.7002, 0.6838], ["Si", 0.8434, 0.2558, 0.6881], ["O", 0.8506, 0.3228, 0.5975], ["O", 0.1838, 0.9807, 0.955], ["O", 0.9595, 0.4954, 0.8196], ["O", 0.2235, 0.8341, 0.6959], ["O", 0.6608, 0.3521, 0.633], ["O", 0.5481, 0.0888, 0.7086], ["O", 0.1581, 0.2426, 0.8294], ["O", 0.1786, 0.9835, 0.8484], ["O", 0.6474, 0.994, 0.6375], ["O", 0.6252, 0.6538, 0.9895], ["O", 0.2019, 0.3156, 0.4933], ["O", 0.3887, 0.8699, 0.0021], ["O", 0.0251, 0.4044, 0.9423], ["O", 0.3156, 0.793, 0.8632], ["Si", 0.2982, 0.4113, 0.4928], ["O", 0.9019, 0.7947, 0.4619], ["O", 0.3826, 0.1683, 0.5022], ["O", 0.32, 0.8434, 0.5562], ["O", 0.6932, 0.6933, 0.9173], ["Si", 0.3963, 0.5003, 0.9352], ["O", 0.913, 0.7473, 0.9177], ["O", 0.2477, 0.0238, 0.6082], ["O", 0.2419, 0.8179, 0.6235], ["O", 0.6414, 0.6424, 0.4518], ["O", 0.833, 0.2814, 0.489], ["O", 0.0096, 0.5594, 0.8876], ["O", 0.4048, 0.2781, 0.7029], ["Si", 0.4561, 0.3884, 0.7255], ["O", 0.4874, 0.1881, 0.6334], ["O", 0.9525, 0.9505, 0.9694], ["O", 0.458, 0.8639, 0.6157], ["O", 0.7026, 0.04, 0.9444], ["O", 0.8783, 0.9715, 0.5136], ["Si", 0.9835, 0.102, 0.6494], ["O", 0.4617, 0.7331, 0.5029], ["O", 0.7335, 0.2547, 0.9325], ["Si", 0.356, 0.7909, 0.5984], ["O", 0.8119, 0.4425, 0.9613], ["Si", 0.7503, 0.0404, 0.6609], ["O", 0.9401, 0.2071, 0.9619], ["Si", 0.4265, 0.8784, 0.9576], ["Ta", 0.1132, 0.6065, 0.4917], ["Ta", 0.5341, 0.3892, 0.5227], ["O", 0.8195, 0.2829, 0.7334], ["Si", 0.6976, 0.1368, 0.9135], ["O", 0.3226, 0.0386, 0.6815], ["Si", 0.3087, 0.3476, 0.8777], ["O", 0.5834, 0.76, 0.5634], ["O", 0.3074, 0.2148, 0.8892], ["O", 0.705, 0.9213, 0.7845], ["O", 0.6006, 0.1049, 0.4573], ["O", 0.749, 0.9822, 0.7048], ["Ta", 0.0572, 0.0616, 0.9552], ["O", 0.8948, 0.3035, 0.8801], ["O", 0.7427, 0.7044, 0.7881], ["O", 0.7462, 0.945, 0.5704], ["O", 0.7773, 0.263, 0.8173], ["O", 0.0471, 0.1695, 0.4827]]}, "structure_after_r2scan": {"lattice_angstrom": [[12.012, 0.0, 0.0], [0.0, 12.012, 0.0], [0.0, 0.0, 35.199]], "sites_fractional": [["In", 0.0339, 0.0511, 0.4293], ["In", 0.2735, 0.2701, 0.4136], ["In", 0.0021, 0.4894, 0.4079], ["In", 0.2223, 0.7554, 0.4185], ["In", 0.4925, 0.9785, 0.426], ["In", 0.7043, 0.2267, 0.4451], ["In", 0.5102, 0.5096, 0.4305], ["In", 0.7412, 0.7573, 0.4315], ["P", 0.1389, 0.373, 0.372], ["As", 0.3898, 0.1194, 0.38], ["P", 0.1089, 0.8892, 0.3805], ["As", 0.3747, 0.6275, 0.3865], ["P", 0.6258, 0.3693, 0.3912], ["As", 0.8637, 0.137, 0.3921], ["P", 0.6298, 0.8735, 0.3842], ["As", 0.8607, 0.6286, 0.3824], ["In", 0.9956, 0.2419, 0.3417], ["In", 0.2459, 0.0003, 0.3408], ["In", 0.999, 0.7485, 0.3411], ["In", 0.2588, 0.5113, 0.3383], ["In", 0.5129, 0.2554, 0.3416], ["In", 0.7527, 0.0048, 0.3439], ["In", 0.5051, 0.7496, 0.3424], ["In", 0.7396, 0.4938, 0.3427], ["P", 0.125, 0.125, 0.2986], ["As", 0.375, 0.375, 0.2986], ["P", 0.125, 0.625, 0.2986], ["As", 0.375, 0.875, 0.2986], ["P", 0.625, 0.125, 0.2986], ["As", 0.875, 0.375, 0.2986], ["P", 0.625, 0.625, 0.2986], ["As", 0.875, 0.875, 0.2986], ["In", 0.004, 0.0, 0.2559], ["In", 0.246, 0.25, 0.2559], ["In", 0.004, 0.5, 0.2559], ["In", 0.246, 0.75, 0.2559], ["In", 0.504, 0.0, 0.2559], ["In", 0.746, 0.25, 0.2559], ["In", 0.504, 0.5, 0.2559], ["In", 0.746, 0.75, 0.2559], ["P", 0.125, 0.375, 0.2133], ["As", 0.375, 0.125, 0.2133], ["P", 0.125, 0.875, 0.2133], ["As", 0.375, 0.625, 0.2133], ["P", 0.625, 0.375, 0.2133], ["As", 0.875, 0.125, 0.2133], ["P", 0.625, 0.875, 0.2133], ["As", 0.875, 0.625, 0.2133], ["In", 0.004, 0.25, 0.1706], ["In", 0.246, 0.0, 0.1706], ["In", 0.004, 0.75, 0.1706], ["In", 0.246, 0.5, 0.1706], ["In", 0.504, 0.25, 0.1706], ["In", 0.746, 0.0, 0.1706], ["In", 0.504, 0.75, 0.1706], ["In", 0.746, 0.5, 0.1706], ["P", 0.125, 0.125, 0.128], ["As", 0.375, 0.375, 0.128], ["P", 0.125, 0.625, 0.128], ["As", 0.375, 0.875, 0.128], ["P", 0.625, 0.125, 0.128], ["As", 0.875, 0.375, 0.128], ["P", 0.625, 0.625, 0.128], ["As", 0.875, 0.875, 0.128], ["In", 0.0088, 0.9916, 0.0843], ["In", 0.2498, 0.2467, 0.0852], ["In", 0.9973, 0.5102, 0.0852], ["In", 0.2369, 0.7563, 0.0867], ["In", 0.5015, 0.0091, 0.0847], ["In", 0.7431, 0.2472, 0.0864], ["In", 0.5075, 0.4928, 0.0872], ["In", 0.7523, 0.7502, 0.0847], ["P", 0.1243, 0.3853, 0.045], ["As", 0.3821, 0.1401, 0.0385], ["P", 0.1109, 0.8556, 0.0398], ["As", 0.3627, 0.6138, 0.0483], ["P", 0.6266, 0.3741, 0.042], ["As", 0.8558, 0.1062, 0.0449], ["P", 0.6407, 0.8918, 0.0461], ["As", 0.8837, 0.6386, 0.0362], ["In", 0.9963, 0.2449, 0.017], ["In", 0.2558, 0.9817, 0.011], ["In", 0.9574, 0.7513, 0.972], ["In", 0.2084, 0.5389, 0.0036], ["In", 0.4863, 0.3032, 0.9939], ["In", 0.7756, 0.9736, 0.9891], ["In", 0.5102, 0.7463, 0.0235], ["In", 0.7349, 0.5129, 0.0028], ["Ta", 0.529, 0.0991, 0.5104], ["O", 0.0019, 0.1647, 0.6112], ["Ta", 0.123, 0.5059, 0.9198], ["O", 0.3417, 0.3409, 0.8296], ["O", 0.407, 0.4069, 0.6205], ["O", 0.5028, 0.8895, 0.7443], ["O", 0.3037, 0.1781, 0.7623], ["O", 0.9227, 0.558, 0.7548], ["Ta", 0.2164, 0.1429, 0.4935], ["Ta", 0.9727, 0.3036, 0.489], ["O", 0.7089, 0.7651, 0.6144], ["Si", 0.0184, 0.5833, 0.8409], ["Ta", 0.2725, 0.6793, 0.7028], ["Ta", 0.429, 0.8043, 0.7791], ["Ta", 0.2039, 0.9344, 0.654], ["O", 0.0252, 0.7099, 0.5178], ["O", 0.5709, 0.1328, 0.8906], ["Ta", 0.6328, 0.9901, 0.7413], ["Ta", 0.0717, 0.5228, 0.7678], ["Ta", 0.5164, 0.3097, 0.6033], ["O", 0.8578, 0.118, 0.5615], ["O", 0.7049, 0.6053, 0.5393], ["O", 0.408, 0.3947, 0.8978], ["O", 0.2704, 0.4829, 0.9496], ["O", 0.013, 0.4759, 0.4961], ["O", 0.7705, 0.5167, 0.6137], ["O", 0.8577, 0.0125, 0.6405], ["O", 0.4114, 0.6085, 0.9094], ["Si", 0.3165, 0.7031, 0.899], ["O", 0.7774, 0.1001, 0.8747], ["O", 0.1274, 0.5949, 0.8134], ["O", 0.2242, 0.7445, 0.4802], ["Ta", 0.9672, 0.852, 0.4979], ["Ta", 0.4226, 0.1336, 0.6786], ["O", 0.0981, 0.6142, 0.4371], ["O", 0.4793, 0.4576, 0.9661], ["O", 0.2008, 0.1186, 0.4395], ["O", 0.3595, 0.6478, 0.6013], ["O", 0.3597, 0.4038, 0.7554], ["O", 0.6768, 0.8014, 0.4883], ["O", 0.5556, 0.5882, 0.6252], ["Si", 0.6628, 0.7371, 0.9546], ["O", 0.1994, 0.6417, 0.8982], ["O", 0.3806, 0.9968, 0.8706], ["O", 0.4284, 0.9953, 0.9434], ["Ta", 0.411, 0.5595, 0.6452], ["O", 0.126, 0.3779, 0.7649], ["O", 0.9921, 0.2913, 0.5455], ["O", 0.2376, 0.5262, 0.5007], ["Ta", 0.1048, 0.1068, 0.852], ["O", 0.4666, 0.4776, 0.6926], ["O", 0.0881, 0.602, 0.9657], ["O", 0.9437, 0.1733, 0.6825], ["Si", 0.7729, 0.3876, 0.6254], ["Ta", 0.8182, 0.5506, 0.799], ["Ta", 0.4261, 0.115, 0.9086], ["O", 0.5681, 0.333, 0.7432], ["O", 0.526, 0.9995, 0.5568], ["Ta", 0.2632, 0.3023, 0.7839], ["O", 0.6458, 0.1246, 0.7665], ["O", 0.8281, 0.3626, 0.6672], ["Ta", 0.3471, 0.839, 0.4924], ["Ta", 0.1873, 0.9681, 0.5566], ["O", 0.7736, 0.5576, 0.8523], ["O", 0.4383, 0.2133, 0.9484], ["O", 0.4685, 0.9611, 0.4897], ["O", 0.351, 0.6975, 0.7534], ["O", 0.5502, 0.7616, 0.8096], ["O", 0.5791, 0.4252, 0.568], ["O", 0.1557, 0.6029, 0.7341], ["Ta", 0.6726, 0.6337, 0.593], ["Ta", 0.813, 0.695, 0.8781], ["Ta", 0.8777, 0.3184, 0.9309], ["O", 0.9571, 0.1127, 0.8346], ["O", 0.9828, 0.3466, 0.4379], ["O", 0.337, 0.9067, 0.8029], ["Ta", 0.5953, 0.8913, 0.5884], ["O", 0.9304, 0.6837, 0.8333], ["Ta", 0.6994, 0.2802, 0.7688], ["Si", 0.7857, 0.0286, 0.5386], ["Si", 0.9263, 0.223, 0.5771], ["O", 0.7396, 0.8054, 0.848], ["O", 0.3663, 0.3777, 0.5267], ["O", 0.0662, 0.9248, 0.4685], ["O", 0.1632, 0.1195, 0.5446], ["O", 0.5077, 0.2285, 0.5564], ["O", 0.1102, 0.1237, 0.9986], ["O", 0.7295, 0.1604, 0.671], ["O", 0.3581, 0.8638, 0.4388], ["Ta", 0.6041, 0.6791, 0.5044], ["O", 0.5816, 0.2733, 0.4894], ["O", 0.5511, 0.8136, 0.9497], ["Si", 0.6851, 0.7885, 0.8062], ["O", 0.334, 0.7965, 0.9315], ["Si", 0.8491, 0.187, 0.8496], ["O", 0.5312, 0.5117, 0.4933], ["O", 0.7289, 0.4331, 0.7841], ["O", 0.0633, 0.9991, 0.6599], ["O", 0.7702, 0.8044, 0.9708], ["O", 0.6858, 0.0957, 0.5185], ["O", 0.3523, 0.3954, 0.4504], ["O", 0.1952, 0.4029, 0.8841], ["Si", 0.303, 0.9124, 0.8483], ["O", 0.0776, 0.1232, 0.9037], ["O", 0.251, 0.9756, 0.5049], ["O", 0.2553, 0.5656, 0.6667], ["O", 0.0526, 0.9065, 0.5508], ["O", 0.4142, 0.6914, 0.68], ["Si", 0.8281, 0.2416, 0.6868], ["O", 0.8372, 0.3083, 0.5962], ["O", 0.1867, 0.9743, 0.9533], ["O", 0.9608, 0.478, 0.8173], ["O", 0.2072, 0.8193, 0.6948], ["O", 0.6461, 0.3365, 0.6309], ["O", 0.5337, 0.0662, 0.7048], ["O", 0.1616, 0.2183, 0.8236], ["O", 0.1754, 0.9651, 0.8477], ["O", 0.6358, 0.9823, 0.6341], ["O", 0.6248, 0.6453, 0.9864], ["O", 0.1905, 0.3076, 0.4894], ["O", 0.3914, 0.8605, 0.9986], ["O", 0.0256, 0.3916, 0.9367], ["O", 0.3227, 0.7808, 0.8598], ["Si", 0.2856, 0.4046, 0.491], ["O", 0.8899, 0.7836, 0.4596], ["O", 0.3711, 0.1605, 0.4972], ["O", 0.3039, 0.8346, 0.5545], ["O", 0.6956, 0.6796, 0.9145], ["Si", 0.3995, 0.4872, 0.9312], ["O", 0.916, 0.7396, 0.9136], ["O", 0.2297, 0.0098, 0.6073], ["O", 0.232, 0.8059, 0.6231], ["O", 0.6288, 0.632, 0.4494], ["O", 0.8232, 0.2757, 0.4857], ["O", 0.0103, 0.5515, 0.8845], ["O", 0.4024, 0.2725, 0.6988], ["Si", 0.4519, 0.3801, 0.723], ["O", 0.4702, 0.1717, 0.631], ["O", 0.9526, 0.9432, 0.9663], ["O", 0.4474, 0.8532, 0.6121], ["O", 0.6963, 0.0297, 0.9421], ["O", 0.8634, 0.9671, 0.5078], ["Si", 0.9682, 0.0882, 0.647], ["O", 0.4499, 0.7255, 0.5007], ["O", 0.7315, 0.2442, 0.9281], ["Si", 0.343, 0.7808, 0.5967], ["O", 0.8116, 0.4344, 0.9572], ["Si", 0.7358, 0.0271, 0.6594], ["O", 0.9368, 0.1995, 0.9599], ["Si", 0.4266, 0.8661, 0.9542], ["Ta", 0.1008, 0.5998, 0.49], ["Ta", 0.5213, 0.3799, 0.5211], ["O", 0.8069, 0.2648, 0.7321], ["Si", 0.6949, 0.1248, 0.9108], ["O", 0.3031, 0.0323, 0.6794], ["Si", 0.3085, 0.3356, 0.8741], ["O", 0.5728, 0.7479, 0.5609], ["O", 0.3043, 0.2028, 0.8859], ["O", 0.6974, 0.8991, 0.7803], ["O", 0.5862, 0.0979, 0.455], ["O", 0.7338, 0.9662, 0.7022], ["Ta", 0.0594, 0.0546, 0.9543], ["O", 0.8934, 0.288, 0.8767], ["O", 0.7391, 0.682, 0.785], ["O", 0.7341, 0.9337, 0.5656], ["O", 0.7784, 0.2342, 0.8138], ["O", 0.0361, 0.1587, 0.4818]]}, "definitions": "The barrier for holes is the channel's valence edge less the insulator's, and that for electrons is the insulator's conduction edge less the channel's. By our own rule, the glass's valence edge passes over one filled level for every 20 anions, which in oxides usually puts it 0.2 to 0.7 eV under the highest, and with nitrogen can put it further. Its conduction edge passes over up to as many empty levels that are spread over fewer than ten atoms.", "run_times": ["r²SCAN and HSE06 on the channel's crystal in our DFT code (8 atoms): 118 s on 16 vCPUs (AMD EPYC).", "melt, quench and vibrations of the glass with PET-MAD, 6 runs (99 atoms): 1,942 to 2,043 s each on 4 vCPUs (AMD EPYC).", "r²SCAN relaxation of the glass in our DFT code, 6 runs (99 atoms): 217 to 488 s each on 16 vCPUs (AMD EPYC, Intel Xeon).", "levels of the glass in our DFT code, once with HSE06 and twice with dielectric-dependent PBE0, 6 runs (99 atoms): 219 to 528 s each on 16 vCPUs (AMD EPYC, Intel Xeon).", "melt and quench of the insulator on the channel with PET-MAD, 10 runs (255 atoms): 766 to 1,363 s each on 16 vCPUs (AMD EPYC, Intel Xeon).", "r²SCAN relaxation of the stack in our DFT code, 10 runs (255 atoms): 308 to 618 s each on 16 vCPUs (AMD EPYC, Intel Xeon)."]}